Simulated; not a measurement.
{"formula": "HgCdTe2", "space_group": "Cm", "property": "piezoelectric response", "method": {"name": "r²SCAN+rVV10, from the Berry phases and stresses of strained cells, the Born charges and the vibrations at Γ, at 0 K, with the response to a field in r²SCAN", "program": "dft", "known_error": "In our tests of r²SCAN on three crystals like wurtzite, d₃₃ was 2 to 20% from the measured one, and a soft crystal's coefficients, or those whose electrons' and atoms' parts largely cancel, can be much further off."}, "notes": ["The coefficients are the independent ones of one domain, in Voigt's notation, with x along a and y in the plane of a and b. e is for a held strain, and d for a free crystal.", "The remaining notes are on the crystal's structure and ground state.", "The ground state's two gaps alone don't show whether spin–orbit coupling has inverted the bands.", "With spin–orbit coupling a gap in r²SCAN+rVV10 is usually too narrow, unless the bands are inverted, so it needn't be nearer the real one than the gap without."], "caution": "Some of these results are doubtful; see the notes after them.", "structure": {"cell": {"a": 15.299, "b": 4.614, "c": 7.979, "beta": 100.05}, "sites": [["Hg", "2a", 0, 0, 0], ["Hg", "2a", 0.25, 0, 0.7497], ["Cd", "2a", 0.5001, 0, 0.4996], ["Cd", "2a", 0.7501, 0, 0.2491], ["Te", "2a", 0.1878, 0, 0.0629], ["Te", "2a", 0.4376, 0, 0.812], ["Te", "2a", 0.6872, 0, 0.5613], ["Te", "2a", 0.9374, 0, 0.3134]], "relaxed_in": "r²SCAN+rVV10", "starting_structure": "a calculated one from the Alexandria database"}, "values": {"largest_longitudinal_e_C_per_m2": 0.11, "largest_longitudinal_d_pC_per_N": 2.9, "largest_shear_d_pC_per_N": 5.0, "size_of_hydrostatic_d_pC_per_N": 0.0, "largest_longitudinal_g_mV_m_per_N": 19.5, "largest_thickness_coupling_k2_percent": 0.1, "largest_shear_thickness_coupling_k2_percent": 0.3, "largest_clamped_film_e31f_C_per_m2": 0.11, "largest_harvesting_figure_GPa": 0.1, "e_C_per_m2": {"e11": 0.09, "e12": -0.04, "e13": -0.04, "e15": 0.04, "e24": -0.09, "e26": -0.04, "e31": 0.04, "e32": -0.09, "e33": 0.05, "e35": -0.05}, "d_pC_per_N": {"d11": 2.2, "d12": -1.3, "d13": -0.9, "d15": 2.3, "d24": -4.4, "d26": -2.5, "d31": 0.9, "d32": -2.5, "d33": 1.6, "d35": -2.2}, "elastic_constants_GPa": {"C11": 68.3, "C12": 28.6, "C13": 32.7, "C22": 65.3, "C23": 35.9, "C33": 60.4, "C44": 17.2, "C55": 14.2, "C66": 9.8, "C15": 2.1, "C25": 4.6, "C35": -6.6, "C46": 4.6}}, "ground_state": {"method": "r²SCAN+rVV10", "program": "dft", "energy_above_hull_meV_per_atom": 5, "magnetic_order": "none"}, "notes_on_the_results": {"notes": ["The longitudinal e is largest in size along (x, y, z) = (0.25, 0.82, 0.51), at −0.11 C/m². Of that, +0.90 comes from the electrons with the atoms held, and −1.01 from the atoms' shifts.", "A plate's most nearly longitudinal thickness vibration has a coupling k² of up to 0.1%, with the plate's normal along (x, y, z) = (0.25, 0.82, 0.52). Along it, the static permittivity with the cell held is 16.5, and the stiffness against stretching is 69 GPa. A shear thickness vibration's k² is up to 0.3%, with the normal along b. Its motion is along (x, y, z) = (0.43, 0.00, 0.90), with an e of 0.10 C/m² in size and a stiffness at zero field of 19.3 GPa. The static permittivity along that normal is 16.9.", "In a film that its substrate holds in the plane, the transverse coefficient e₃₁,f, which is the charge on its faces for a stretch in the plane, is up to 0.11 C/m² in size, with the film's normal along (x, y, z) = (0.26, 0.82, 0.51). With that normal, e₃₁,f is +0.11 C/m² for a stretch along (x, y, z) = (0.46, −0.57, 0.68), against +0.10 for one across that. Of the +0.11, −0.84 comes from the electrons with the atoms held, and +0.95 from the atoms' shifts, to which the vibration at 116 cm⁻¹ (67% Te and 28% Hg, by kinetic energy) gives +0.60. The harvesting figure e₃₁,f²/ε is up to 0.1 GPa, with the normal along (x, y, z) = (0.44, 0.00, 0.90), where the film's relative permittivity is 15.6.", "In size, the largest longitudinal d is 2.9 pC/N, along (x, y, z) = (0.25, 0.83, 0.49). The largest voltage coefficient g of a plate with electrodes on its faces, which is d over the free crystal's permittivity, both along its normal, is 19.5 mV m/N, along (x, y, z) = (0.25, 0.83, 0.50). The largest shear coefficient of any cut is 5.0 pC/N in size, with the field along b, and the shear in a plane that contains the field. The hydrostatic coefficient, which is the polarisation that an equal pressure on all sides gives, is 0.0 pC/N in size.", "The electrons' and the atoms' parts largely cancel, so e and the figures that follow from it are rough.", "The lowest vibration at Γ, at 17 cm⁻¹, is too near zero to tell whether the crystal would distort.", "Spin–orbit coupling more than halves the gap in r²SCAN+rVV10, so these values, which leave it out, may be far off.", "The remaining notes are on the crystal's structure and ground state.", "In r²SCAN+rVV10, a gap as narrow as this crystal's is often half the real one, or less."]}, "run_times": {"this_property": ["r²SCAN+rVV10 finite-difference Γ-point phonons with their ground state (8 atoms, 128 k-points): 3.8 min on 16 vCPUs (AMD EPYC).", "r²SCAN DFPT permittivity and Born charges with their ground state (8 atoms, 128 k-points, 507-point k-mesh for the density and further k-points of its own for the field's response): 1.9 min on 16 vCPUs (AMD EPYC).", "r²SCAN+rVV10 single point with Berry-phase polarisation, 9 runs (8 atoms, 600 k-points): 2.0 to 4.0 min each on 16 vCPUs (AMD EPYC), summing to 25 min.", "Together these used 8.3 vCPU-hours."]}}